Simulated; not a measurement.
{"formula": "Sr2IrAuC", "space_group": "P4/mmm", "property": "electric field gradients and quadrupole couplings", "method": {"name": "r²SCAN", "program": "dft", "known_error": "In our tests on 74 crystals, 83 quadrupole couplings of various elements lay typically 10% from the measured ones, and within 25% four times in five, though small ones can be far off."}, "notes": ["Spin–orbit coupling is left out, which can move the gradients at and beside Ir and Au. In our tests it moved some heavy elements' by next to nothing, and Bi's in Bi₂Se₃ by over half."], "caution": "Some of these results are doubtful; see the notes after them.", "structure": {"cell": {"a": 5.488, "c": 3.836}, "sites": [["Sr", "2e", 0, 0.5, 0.5], ["Ir", "1a", 0, 0, 0], ["Au", "1c", 0.5, 0.5, 0], ["C", "1b", 0, 0, 0.5]], "relaxed_in": "r²SCAN", "starting_structure": "a calculated one from the Alexandria database"}, "values": {"sites": null}, "ground_state": {"method": "r²SCAN", "program": "dft", "energy_above_hull_meV_per_atom": 25, "magnetic_order": "none"}, "notes_on_the_results": {"notes": ["The gradients are for atoms at rest. Vzz is the tensor's principal value of largest size, in 10²¹ V/m², and η its asymmetry. C_Q is the size of eQVzz/h, for ¹⁹⁷Au, which has spin 3/2 and Q = +547 mb (Stone, IAEA, INDC(NDS)-0833, 2021). None is given as a value, since a gradient at Au didn't settle.", "The gradient at Au didn't settle, since its Vzz of about −1.08 changes by 0.32 on a coarser mesh of k-points.", "Vzz at other sites: Sr −12.8, Ir −102, C −5.80.", "At another element's site that isn't called unsure, a coarser mesh of k-points may change the gradient by up to a quarter, or by 0.04 × 10²¹ V/m² where it is small."]}, "run_times": {"this_property": ["r²SCAN single point with electric field gradients, 2 runs (5 atoms, 800 eV cutoff): 44 s (1,536 k-points) and 79 s (3,388 k-points) on 4 vCPUs (AMD EPYC)."]}}